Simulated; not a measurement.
{"formula": "In2S3", "space_group": "I4_1/amd", "property": "electric field gradients and quadrupole couplings", "method": {"name": "r²SCAN", "program": "dft", "known_error": "In our tests on 74 crystals, 83 quadrupole couplings of various elements lay typically 10% from the measured ones, and within 25% four times in five, though small ones can be far off."}, "notes": ["The gradients are for atoms at rest. Vzz is the tensor's principal value of largest size. A coupling is the size of eQVzz/h, for the isotope's tabulated quadrupole moment Q (Stone, IAEA, INDC(NDS)-0833, 2021). A site's number counts its element's sites in the structure's order.", "Spin–orbit coupling is left out, which can move the gradients at and beside In. In our tests it moved some heavy elements' by next to nothing, and Bi's in Bi₂Se₃ by over half.", "The remaining notes are on the crystal's structure and ground state.", "The gap in r²SCAN is typically 20 to 30% too narrow, by our tests."], "values": {"sites": {"In1": {"Vzz_1e21_V_per_m2": -12.8, "asymmetry": 0.04, "Vzz_axis": "towards a neighbouring S", "isotope": "115In", "quadrupole_coupling_size_MHz": 239, "highest_NQR_line_MHz": 39.8}, "In2": {"Vzz_1e21_V_per_m2": -1.12, "asymmetry": 0.49, "Vzz_axis": "at right angles to c", "isotope": "115In", "quadrupole_coupling_size_MHz": 20.9, "highest_NQR_line_MHz": 3.41}, "In3": {"Vzz_1e21_V_per_m2": 5.19, "asymmetry": 0.25, "Vzz_axis": "at 82° to its shortest bond (to S)", "isotope": "115In", "quadrupole_coupling_size_MHz": 96.9, "highest_NQR_line_MHz": 16.1}, "S1": {"Vzz_1e21_V_per_m2": 7.98, "asymmetry": 0.22, "isotope": "33S", "quadrupole_coupling_size_MHz": 13.4, "highest_NQR_line_MHz": 6.75}, "S2": {"Vzz_1e21_V_per_m2": -4.89, "asymmetry": 0.17, "isotope": "33S", "quadrupole_coupling_size_MHz": 8.21, "highest_NQR_line_MHz": 4.12}, "S3": {"Vzz_1e21_V_per_m2": 7.12, "asymmetry": 0.17, "isotope": "33S", "quadrupole_coupling_size_MHz": 11.9, "highest_NQR_line_MHz": 6.0}}}, "structure": {"origin_choice": 2, "cell": {"a": 7.679, "c": 32.648}, "sites": [["In", "8c", 0, 0, 0], ["In", "8e", 0, 0.25, 0.2045], ["In", "16h", 0, 0.0181, 0.6679], ["S", "16h", 0, 0.0066, 0.7493], ["S", "16h", 0, 0.0119, 0.0778], ["S", "16h", 0, 0.0217, 0.4129]], "relaxed_in": "r²SCAN", "starting_structure": "a measured one from the Crystallography Open Database"}, "ground_state": {"method": "r²SCAN", "program": "dft", "energy_above_hull_meV_per_atom": 0, "magnetic_order": "none"}, "notes_on_the_results": {"notes": ["By Löwdin's projections, In1's p orbital along the axis of Vzz holds 0.54 electrons, and the two across it 0.49 each on average; In2's p orbital along the axis of Vzz holds 0.50 electrons, and the two across it 0.48 each on average; In3's p orbital along the axis of Vzz holds 0.49 electrons, and the two across it 0.52 each on average. These counts move charge from anions to cations, so they compare only between sites with like neighbours, and to about 0.03 electron. So small an imbalance says little about the gradient."]}, "run_times": {"this_property": ["r²SCAN single point with electric field gradients (40 atoms, 75 k-points): 10 s on 16 vCPUs (AMD EPYC).", "r²SCAN single point (40 atoms, 75 k-points): 24 s on 16 vCPUs (AMD EPYC).", "Together these used 9.1 vCPU-minutes."]}}